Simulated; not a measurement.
{"formula": "Ge3TeSe2", "space_group": "P3m1", "property": "point defect", "of": {"defect": "interstitial Se"}, "method": {"name": "HSE06 supercell at one k-point, with the atoms held where r²SCAN+rVV10 left them after a search in PBEsol, and corrected for its size", "program": "VASP 6.6.1, with our DFT code for the band gap and the permittivities, our DFT code for the step to the valence-band top, and pydefect 0.10.1 for the correction", "known_error": "This sort of defect wasn't checked systematically, but donors' levels deeper than 0.1 eV were 0.3 eV from measured ones on average, and anion vacancies' 0.5 eV. Any check of this hybrid's levels against measurement, here or in the notes, used r²SCAN's step from the supercell's highest filled level to the valence-band top. None was repeated with the hybrid's own step, which is used here. That step is calculated in our DFT code, and is taken to be the same in VASP."}, "notes": ["Charges from 0 to −2 were calculated, in a supercell of 54 atoms whose images lie 12.0 Å apart. There, at one mean-value k-point, away from Γ, VASP relaxed nine defect structures with PBEsol, and then, with r²SCAN+rVV10, the best at each charge that the defect held. A relaxation stops, often at its first step in the second functional, once it is predicted to gain under 4 meV more in the first or 8 meV in the second, and that gain is counted. One that runs out of steps may have up to 50 meV left. The size correction (after Kumagai and Oba) uses a static permittivity of 35 to 99 by axis.", "Only its likeliest places were calculated, so a lower one may have been missed. Only the nearest neighbours are listed, so longer bonds may be left out.", "The remaining notes are on the crystal's structure and ground state.", "Without spin–orbit coupling, a narrow gap in r²SCAN+rVV10 of a compound of Sb, Te, Hg or Tl can be too wide as well as too narrow.", "With spin–orbit coupling a gap in r²SCAN+rVV10 is usually too narrow, so it needn't be nearer the real one than the gap without."], "caution": "Some of these results are doubtful; see the notes after them.", "structure": {"cell": {"a": 4.007, "c": 10.456}, "sites": [["Ge", "1a", 0, 0, 0], ["Ge", "1b", "1/3", "2/3", 0.323], ["Ge", "1c", "2/3", "1/3", 0.6801], ["Te", "1a", 0, 0, 0.4702], ["Se", "1b", "1/3", "2/3", 0.8038], ["Se", "1c", "2/3", "1/3", 0.1246]], "relaxed_in": "r²SCAN+rVV10", "starting_structure": "a calculated one from the Open Quantum Materials Database"}, "values": {"host_band_gap_eV": 0.69, "stable_charges": [0, -2], "further_charges_may_be_stable": true, "transition_levels": [{"charges": "0/-2", "above_valence_band_eV": 0.59, "below_conduction_band_eV": 0.1}]}, "ground_state": {"method": "r²SCAN+rVV10", "program": "our DFT code", "energy_above_hull_meV_per_atom": 55, "magnetic_order": "none"}, "notes_on_the_results": {"notes": ["VASP then ran HSE06 on three of the defect's structures and on the perfect cell, with the atoms held. Those are the states that were stable in r²SCAN or might become so, and the hybrid hasn't tested any other charge. The valence-band top is the perfect cell's highest level, moved by HSE06's own step from its k-point to the true top, and the gap of 0.7 eV is HSE06's by our DFT code. These values leave out spin–orbit coupling, which narrows the ground state's gap by 0.12 eV. The step from the perfect cell's highest filled level to the valence-band top is 0.16 eV, by two HSE06 runs in our DFT code on r²SCAN+rVV10's structures: the perfect supercell at its one k-point, and the crystal's own cell on a k-mesh. Having only one k-point shifts that level, usually downwards through the exact exchange, and counting the step from it cancels that error.", "As the Fermi level rises through the gap, the defect's charge goes from 0 to −2. (0/−2) lies 0.59 eV above the valence-band top and 0.10 eV below the conduction-band bottom. It takes more than one electron at once (negative U), and there the charge −1 lies 0.45 eV higher. No positive state was found to be stable in the gap.", "Counting from the valence-band top, the study from r²SCAN+rVV10's energies, in the same gap, has (0/−2) at 0.55 eV.", "At a charge of −2, it has 4 Ge at 2.45 to 2.76 Å, and one Ge atom has moved 1.1 Å away from it. At a charge of 0, it has 1 Te at 2.49 Å and 3 Ge at 2.61 to 2.66 Å, and one Te atom has moved 1.3 Å away from it.", "No run was made at a positive charge, since the search stops where PBEsol shows no level of the defect's own for more holes, so such a state isn't ruled out. That near the conduction-band bottom, and at so high a charge, (0/−2) may not lie in the gap at all, given the error of the correction for the cell's size."]}, "run_times": {"this_property": ["Our DFT code, r²SCAN single point, 2 runs (6 atoms): 5 s (72 k-points) and 8 s (243 k-points) on 4 vCPUs.", "Our DFT code, r²SCAN single point with band energies (6 atoms, 192 k-points, bands at 124 k-points): 11 s on 16 vCPUs (Intel Xeon).", "Our DFT code, r²SCAN single point with band energies, 2 runs (6 atoms, 192 k-points): 6 s (bands at 15 k-points) and 14 s (bands at 39 k-points) on 4 vCPUs.", "Our DFT code, HSE06 single point with band energies, 2 runs (6 atoms, 144 k-points): 58 s (bands at 1 k-point) and 1.9 min (bands at 5 k-points) on 16 vCPUs.", "Our DFT code, r²SCAN single point with band energies (6 atoms, 144 k-points, bands at 4 k-points): 9 s on 4 vCPUs (Intel Xeon Platinum 8488C).", "Our DFT code, r²SCAN DFPT Γ-point phonons, permittivity and Born charges with their ground state (6 atoms, 243 k-points, 1,125-point k-mesh for the density and further k-points of its own for the field's response): 12 min on 4 vCPUs (Intel Xeon Platinum 8488C).", "pydefect, finite-size charge corrections, 8 runs: 2 to 3 s each on 4 vCPUs (AMD EPYC), summing to 22 s.", "Our DFT code, HSE06 single point of the perfect supercell for the step to the valence-band top (54 atoms, 1 k-point): 59 s on 16 vCPUs (Intel Xeon).", "Our DFT code, HSE06 single point with band edges for the step to the valence-band top (6 atoms, 147 k-points): 78 s on 16 vCPUs (Intel Xeon).", "Its runs, timed or not, include those on the perfect crystal, and the semilocal search for the defect's structures."]}}